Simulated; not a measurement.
{"formula": "AuInCr4S8", "space_group": "F-43m", "property": "surface energy and band edges", "of": {"face": "(3 1 1)", "terminations": ["half a plane of S, with Cr at 0.66 Å, 2 S at 1.28 Å, S at 1.37 Å, S at 1.63 Å and Au at 1.80 Å beneath it as cut", "half a plane of S, with S at 0.08 Å, S at 0.34 Å and In at 0.51 Å beneath it as cut"]}, "method": {"name": "r²SCAN on a slab, with HSE06 for the band edges that are marked so", "program": "dft", "known_error": "Magnets with a gap are untested, and on ten faces of other crystals ionisation energies were on average 0.8 eV too low in r²SCAN and 0.4 eV off in HSE06, and up to 1.7 and 1.1 too low."}, "notes": ["The slab was started in the crystal's magnetic order, and no other was tried at the face.", "The band edges given are the crystal's own.", "The surface stress is rough: in our test on one face of a metal, it went from 0.8 to 1.9 N/m with the mesh and the thickness.", "The moments are sizes, for each element's outermost atoms, however deep those lie. Each is within a sphere whose radius is about 0.4 of its atom's shortest bond, so a change in that bond at the face changes the value by that alone.", "The cut leaves half of one plane on each side, and a face that ends in a whole plane can have very different values.", "The cut breaks 9.2 Cr–S (2.38 to 2.46 Å), 2.3 Au–S (2.45 Å) and 1.2 In–S (2.46 Å) bonds per nm², for the two new faces together.", "The slab's two sides differ, so its energy and stress are their means, and any pair of numbers is in the order of the terminations.", "The slab's atoms weren't shaken in DFT, so any distortion that orders the orbitals at the face may have been missed. In our tests with a U on six faces whose ions have a choice of orbitals, shaking lowered two surface energies, by 12 and 23%.", "The slab is bare and stoichiometric. A learned potential (PET-OMat) chose its cut and starting positions, from which r²SCAN relaxed it, with its middle held. A reconstruction may have been missed.", "The values leave out spin–orbit coupling.", "The remaining notes are on the crystal's structure and ground state.", "r²SCAN can choose the wrong magnetic order, or give one to a crystal that really has none."], "caution": "Some of these results are doubtful; see the notes after them.", "values": {"mean_surface_energy_J_per_m2": 0.81, "ionisation_energy_eV": [6.17, 5.4], "electron_affinity_eV": [5.79, 5.02], "ionisation_energy_hse06_eV": [6.34, 5.72], "electron_affinity_hse06_eV": [5.39, 4.77], "work_function_eV": [5.68, 4.9], "mean_tensile_surface_stress_averaged_over_directions_N_per_m": 1.0, "outer_atoms_move_out_from_slab_middle_A": [{"S": -0.08}, {"S": 0.23}], "moment_within_spheres_of_topmost_atoms_μB": [{"Cr": 2.44}, {"Cr": 3.18}], "their_moment_within_spheres_in_the_crystal_μB": [{"Cr": 2.78}, {"Cr": 2.78}]}, "structure": {"cell": {"a": 10.216}, "sites": [["Au", "4a", 0, 0, 0], ["In", "4c", 0.25, 0.25, 0.25], ["Cr", "16e", 0.6288, 0.6288, 0.6288], ["S", "16e", 0.3891, 0.3891, 0.3891], ["S", "16e", 0.8614, 0.8614, 0.8614]], "relaxed_in": "r²SCAN", "starting_structure": "a guess, made by putting other elements into another crystal's structure, and relaxing or resizing it with learned potentials", "slab": {"atoms": 84, "thickness_A": 18.5, "surface_cell": {"a": 7.22, "b": 12.51, "gamma": 106.8}}}, "ground_state": {"method": "r²SCAN", "program": "dft", "energy_above_hull_meV_per_atom": 0, "magnetic_order": "ferromagnetic"}, "notes_on_the_results": {"notes": ["Those differ slightly, which adds to the error of any difference between the runs, and can by itself fail a check.", "Relaxing forms new In–S bonds of 2.65 Å in place of severed ones.", "It moves S atoms by up to 1.6 Å, so the values are of a face that has rearranged, and may no longer end as it was cut.", "The slab has next to no gap. That may be because its faces have states of their own or charge passes between them, but also because its d or f electrons have filled other orbitals than in the crystal, so all its values are doubtful.", "In the slab's middle the Fermi level lies 0.1 eV above the crystal's gap. In a thick crystal, charge would pass between the face and the inside and bend the bands, so the ionisation energy and the affinity may be too high by about as much.", "HSE06 was run on a mesh that is coarse for a slab with no gap, so its band edges are less sure.", "The surface stress isn't converged with thickness: a thinner slab gives 0.8 N/m.", "Another cut of this face, which the learned potential puts about as low or lower, wasn't calculated to the end or failed a check.", "The remaining notes are on the crystal's structure and ground state.", "The gap depends on the magnetic order: on the k-points of the final runs in r²SCAN, an order with opposed spins at +5.5 meV per Cr has a gap about 0.8 eV wider than the given order's.", "Without a U, the gap in r²SCAN of a compound with moments on an open d shell can be several times too narrow."]}, "run_times": {"this_property": ["The learned potential PET-OMat, first guess at the structure, which DFT may not use (14 atoms): 10 s on 4 vCPUs (AMD EPYC).", "The learned potential PET-OMat, screening and relaxations of candidate slabs, 3 runs (at most 96 atoms): from 60 s (1 face) to 2.4 min (7 faces) on 16 vCPUs (Intel Xeon), summing to 5.0 min.", "r²SCAN single point, 27 runs (spin-polarised): from 26 s (42 atoms, 16 k-points, cell with vacuum) to 19 min (84 atoms, 40 k-points, cell with vacuum) on 16 vCPUs, summing to 99 min.", "r²SCAN single point, 4 runs (14 atoms, spin-polarised): from 38 s (96 k-points) to 98 s (176 k-points) on 4 vCPUs (AMD EPYC), summing to 4.2 min.", "r²SCAN relaxation in a fixed cell, 8 runs (spin-polarised, cell with vacuum): from 2.0 min (56 atoms, 8 k-points, 6 steps) to 14 min (84 atoms, 15 k-points, 12 steps) on 16 vCPUs (AMD EPYC), summing to 42 min.", "r²SCAN single point with band energies, 3 runs (84 atoms, spin-polarised, cell with vacuum): from 5.5 min (8 k-points, bands at 14 k-points) to 12 min (40 k-points, bands at 17 k-points) on 16 vCPUs (AMD EPYC), summing to 28 min.", "r²SCAN single point with band energies, 2 runs (14 atoms, bands at 1 k-point, spin-polarised): 9 s (3×3×3 k-mesh) and 13 s (4×4×4 k-mesh) on 4 vCPUs (AMD EPYC).", "HSE06 single point, 4 runs (spin-polarised): from 28 s (14 atoms, 3×3×3 k-mesh) to 13 min (56 atoms, 6 k-points, cell with vacuum) on 16 vCPUs (AMD EPYC), summing to 31 min.", "PBEsol+U single point (14 atoms, 2×2×2 k-mesh, spin-polarised): 7 s on 4 vCPUs (AMD EPYC).", "HSE06 single point (14 atoms, 3×3×3 k-mesh, spin-polarised): 41 s on 16 vCPUs (AMD EPYC).", "Together these used 55 vCPU-hours.", "These runs were for 6 cuts of its faces together."]}}